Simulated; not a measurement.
{"formula": "SrP3", "space_group": "C2/m", "property": "Raman spectrum", "method": {"name": "harmonic modes at Γ, from force constants by perturbation theory in r²SCAN", "program": "The DFT code, with our own scripts for the modes and their symmetries", "known_error": "In our tests on 8 metals, half of 23 measured Raman lines were met within 2.1%, but three were 13 to 15% off."}, "notes": ["Only a few kinds of bond are examined in naming a mode's motion, so it may also stretch others.", "The lines' areas aren't calculated.", "The k-points can move a metal's low modes far: in our tests a denser mesh raised one by half in one metal, and made a large imaginary one real in another.", "The remaining notes are on the crystal's structure and ground state.", "The measured crystal that matches it was made under high pressure, and may be only metastable at normal pressure."], "caution": "Some of these results are doubtful; see the notes after them.", "structure": {"cell": {"a": 9.199, "b": 7.343, "c": 5.747, "beta": 113.31}, "sites": [["Sr", "4i", 0.1624, 0, 0.3546], ["P", "4i", 0.4874, 0, 0.1884], ["P", "8j", 0.1406, 0.2463, 0.8215]], "relaxed_in": "r²SCAN", "starting_structure": "a measured one from the Crystallography Open Database"}, "values": {"lines_allowed_by_symmetry": 12, "strongest_line_cm-1": null, "strongest_line_percent_of_area": null, "strongest_line_efficiency_1e-9_per_cm_per_sr": null, "total_efficiency_1e-9_per_cm_per_sr": null, "lines": [{"frequency_cm-1": 81, "symmetry": "Bg", "kinetic_energy_and_motion": "Sr 78%, P 22%"}, {"frequency_cm-1": 103, "symmetry": "Ag", "kinetic_energy_and_motion": "Sr 98%"}, {"frequency_cm-1": 124, "symmetry": "Ag", "kinetic_energy_and_motion": "Sr 93%"}, {"frequency_cm-1": 194, "symmetry": "Bg", "kinetic_energy_and_motion": "P 89%"}, {"frequency_cm-1": 234, "symmetry": "Bg", "kinetic_energy_and_motion": "P 90%"}, {"frequency_cm-1": 252, "symmetry": "Ag", "kinetic_energy_and_motion": "P 93%"}, {"frequency_cm-1": 304, "symmetry": "Ag", "kinetic_energy_and_motion": "P 99%"}, {"frequency_cm-1": 348, "symmetry": "Ag", "kinetic_energy_and_motion": "P 99%; stretches P–P"}, {"frequency_cm-1": 423, "symmetry": "Bg", "kinetic_energy_and_motion": "P 99%; stretches P–P"}, {"frequency_cm-1": 429, "symmetry": "Ag", "kinetic_energy_and_motion": "P 100%; stretches P–P"}, {"frequency_cm-1": 442, "symmetry": "Ag", "kinetic_energy_and_motion": "P 100%; stretches P–P"}, {"frequency_cm-1": 442, "symmetry": "Bg", "kinetic_energy_and_motion": "P 100%; stretches P–P"}], "optical_modes_by_where_symmetry_allows_them": {"Raman": "7Ag + 5Bg", "infrared": "4Au + 5Bu"}}, "ground_state": {"method": "r²SCAN", "program": "dft", "energy_above_hull_meV_per_atom": 0, "magnetic_order": "none"}, "notes_on_the_results": {"notes": ["In r²SCAN the crystal has no gap, so any laser would be in resonance.", "A separate calculation of its harmonic spectrum, by frozen waves, found no imaginary mode at its own wavevectors.", "The remaining notes are on the crystal's structure and ground state.", "The ground state's bands, in r²SCAN, touch or overlap only slightly, and that functional can close a real gap."]}, "run_times": {"this_property": ["r²SCAN DFPT Γ-point phonons with their ground state (8 atoms, 540 k-points): 6.2 min on 16 vCPUs (AMD EPYC)."]}}